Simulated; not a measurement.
{"series": "the Si 2p line of Si that is bonded to three O and one Ge at an interface, from that of the Si₀.₅Ge₀.₅ there, by the stack", "what_changes": "the stack, and the atom's own place and strain", "about": "These values are gathered from the members' own records, and the series may have further members that aren't given here. A pair of members is compared in the methods that have both. The methods disagree on it if two put it in opposite orders, each by more than any stated margin, and it's otherwise too close to tell if one is within that margin. Signs are counted likewise. A percentage is null where the mean size is within the margin. Agreement between methods doesn't show that they're right.", "quantities": [{"quantity": "its shift, in eV", "methods_and_checks": ["XPS binding energies by ΔSCF in VASP 6.6.1, with plane waves to 420 eV and PAW potentials, in the screened hybrid HSE06, the meta-GGA r²SCAN and the GGA PBEsol, each self-consistent. A binding energy is the total energy with one core electron taken from one atom, less the ground state's, with the atoms held. The valence electrons relax about the hole. The hole is spherical and has no spin, and the other core electrons are frozen, so there are no multiplets, spin–orbit splittings, satellites or widths. The structures were relaxed beforehand in our DFT code's HSE06. The runs have the one k-point (¼, ¼, ¼). The electron leaves the cell, and the hole's periodic images are removed by this study's own solution of Komsa and Pasquarello's model, with the layers' calculated optical permittivities. That leaves a lone hole at its nearest interface, with the thick layer on each side going on for ever, and with any layer of under 8.5 Å between them as it is. No layer has free carriers. Each binding energy is calculated as a difference from the same line in a gas, and put on an absolute scale by the measured Si 2p at 107.3 eV in SiH₄ (as given in Ozaki, arXiv:1607.05544, 2016). A shift uses no measured value. The valence edge of Si₀.₅Ge₀.₅ is its bulk's, at the layer's middle in the clean stack, in each functional's own bands, and a crystal's includes spin–orbit coupling. Its distance from this cell's last filled level is our DFT code's, with r²SCAN's for PBEsol. A measurement from the Fermi level is higher by that level's height over the edge. Against measurements, this study's HSE06 values (r²SCAN's at metals) were off on average by 0.32 eV (28.4%) in 55 shifts of atoms at interfaces or defects (with the right sign in 50 of the 51 of 0.3 eV or more), 0.33 eV (12.1%) in 16 shifts between layers (with the right sign in 16 of the 16 of 0.3 eV or more) and 0.42 eV (42% of a typical shift of 1 eV) in 38 lines counted from another element's or from a metal's Fermi level. Our marks are 25% with nine right signs in ten for each of the first two groups, and 0.5 eV for the third. By those, the first misses. Without GeO₂'s values, whose miss led us to change Ge's PAW file, the first group was 0.29 eV (26.6%) off, and the first misses. 49 more measured values have no calculated one. A measured peak's assignment to a bonding is itself often inferred, and some were measured on another shell, as Ga's and Ge's 3d. Of the shifts in the first two groups, Si's 36 were 0.20 eV (10.8%) off. As a test of the frozen core, HSE06's shifts between gas molecules were set against all-electron ΔSCF in PySCF: Si 2p was, on average over 5 shifts, 0.26 eV (12%) too large. Each value is one atom's, in one small model, and atoms of one bonding differ by a few tenths of an eV in a glass. The core is frozen but for the hole."], "members": [{"member": "Si125 in a stack of SiO₂ on strained Si₀.₅Ge₀.₅(001), 1.4 Å into the amorphous SiO₂ from interface 1", "note": "The disorder of so small a cell leaves a built-in field of about 0.5 V/nm in the film, in HSE06, which shifts its levels with depth.", "HSE06": 3.09, "r²SCAN": 3.13, "PBEsol": 2.81}, {"member": "Si4 in a stack of SiO₂ on relaxed Si₀.₅Ge₀.₅(001), 0.2 Å into the amorphous SiO₂ from interface 2", "HSE06": 2.68, "r²SCAN": 2.75, "PBEsol": 2.45}], "agreement": {"margin": 0.1, "all methods": {"on_each_member's_sign": {"agree": 2, "disagree": 0}, "on_each_pair's_order": {"agree": 1, "disagree": 0}}, "r²SCAN against HSE06": {"on_each_member's_sign": {"agree": 2, "disagree": 0}, "on_each_pair's_order": {"agree": 1, "disagree": 0}, "mean_difference": 0.055, "mean_absolute_difference_as_percent_of_the_mean_size": 1.9, "mean_absolute_difference_in_changes_between_members_as_percent_of_their_mean_size": 7.3}, "PBEsol against HSE06": {"on_each_member's_sign": {"agree": 2, "disagree": 0}, "on_each_pair's_order": {"agree": 1, "disagree": 0}, "mean_difference": -0.255, "mean_absolute_difference_as_percent_of_the_mean_size": 8.8, "mean_absolute_difference_in_changes_between_members_as_percent_of_their_mean_size": 12.2}}}]}